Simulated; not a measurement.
{"formula": "LiI", "space_group": "Fm-3m", "property": "the optical frequencies, with the atoms that move in each", "method": {"name": "lattice dynamics at Γ, starting from the crystal as relaxed in LDA", "program": "our DFT code", "run_in": "LDA", "as_run": ["Our DFT code calculated the vibrations at Γ by perturbation theory in LDA, for the relaxed crystal."], "in_general": "The harmonic frequencies at the zone centre of the primitive cell are calculated in the ground state's own method and magnetic order, for a metal or an insulator. They leave out the longitudinal shift, anharmonicity and the rest of the zone, so they can't show that a crystal is stable. Against 15 or more crystals' measurements, r²SCAN's and HSE06's highest frequency was typically 2 or 3% off, more if soft. Our DFT code gives the force constants, or VASP the forces on displaced atoms, from which our own scripts take them. The scripts impose the crystal's symmetry and the acoustic sum rule, and find the modes."}, "notes": ["Our DFT code calculated the vibrations at Γ by perturbation theory in LDA, for the relaxed crystal."], "values": {"lowest_optical_vibration_at_Γ_in_cm⁻¹": 169, "highest_vibration_at_Γ_without_the_longitudinal_shift_in_cm⁻¹": 169}, "structure": {"cell": {"a": 5.807}, "sites": [["Li", "4a", 0, 0, 0], ["I", "4b", 0.5, 0.5, 0.5]], "relaxed_in": "LDA", "starting_structure": "a measured one from the Crystallography Open Database"}, "notes_on_the_results": {"notes": ["Optical vibrations at Γ in cm⁻¹: 169 (×3). Its kinetic energy is 95% Li. In a polar crystal these are the transverse frequencies.", "Each element's frequency in cm⁻¹, if one of its atoms moved in every primitive cell, all in step, with the other atoms held, as a root mean square over sites and directions: Li 164 and I 38. The root mean square of all the frequencies at Γ, with the three acoustic ones as zero, is 119 cm⁻¹."]}, "run_times": {"this_calculation": ["Our DFT code, LDA DFPT Γ-point phonons with their ground state (2 atoms, 6×6×6 k-mesh): 3 s on 4 vCPUs (Intel Xeon)."]}}